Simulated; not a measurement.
{"formula": "Mg6SiO8", "space_group": "Fm-3m", "property": "Seebeck coefficient against doping and temperature", "of": {"carriers": "electrons"}, "method": {"name": "Boltzmann equation at a constant relaxation time, on r²SCAN's bands with spin–orbit coupling", "program": "The DFT code and BoltzTraP2 26.3.1"}, "notes": ["BoltzTraP2 interpolated the bands from 66 k-points that symmetry leaves distinct, and misses further points near the edges by about 1 meV.", "Each mass is that of one parabolic band with as many electrons and the same conductivity or Seebeck coefficient.", "While one sign of carrier conducts, the coefficient depends on how the relaxation time changes with energy, and not on its length. The second set of values has scattering in proportion to the density of states, which in doped crystals missed measurements by more, nearly always falling short, and sometimes had the wrong sign.", "The highest power factor is sought among the dopings of 10¹⁷ to 10²¹ per cm³ that give the coefficient the carriers' own sign, and leave the Fermi level within 0.5 eV of the gap.", "Doping only moves the Fermi level in the static crystal's bands, which is crude at 10²¹ per cm³. Phonon drag and polarons are left out, and whether the crystal can be so doped or so heated isn't calculated.", "The remaining notes are on the crystal's structure and ground state.", "The gap in r²SCAN is typically 20 to 30% too narrow, by our tests."], "caution": "Some of these results are doubtful; see the notes after them.", "structure": {"cell": {"a": 8.307}, "sites": [["Mg", "24d", 0, 0.25, 0.25], ["Si", "4a", 0, 0, 0], ["O", "8c", 0.25, 0.25, 0.25], ["O", "24e", 0.2188, 0, 0]], "relaxed_in": "r²SCAN", "starting_structure": "a calculated one from the Alexandria database"}, "values": {"net_doping_per_cm3": [1e+18, 1e+19, 1e+20, 1e+21], "seebeck_coefficient_microvolt_per_K": {"300 K": [-374, -186, -55, null], "600 K": [-464, -270, -104, null], "900 K": [-518, -321, -142, null]}, "seebeck_coefficient_with_scattering_by_density_of_states_microvolt_per_K": {"300 K": [-325, -146, -35, null], "600 K": [-416, -224, -70, null], "900 K": [-468, -273, -102, null]}, "conductivity_over_relaxation_time_1e18_per_ohm_m_s": {"300 K": [0.07, 0.7, 6.7, null], "600 K": [0.069, 0.68, 6.6, null], "900 K": [0.067, 0.67, 6.4, null]}, "fermi_level_above_the_conduction_band_bottom_eV": {"300 K": [-0.05, 0.03, 0.19, null], "600 K": [-0.15, -0.02, 0.18, null], "900 K": [-0.27, -0.09, 0.16, null]}, "conductivity_mass_in_electron_masses": {"300 K": [0.4, 0.4, 0.42, null], "600 K": [0.41, 0.41, 0.43, null], "900 K": [0.42, 0.42, 0.44, null]}, "seebeck_mass_in_electron_masses": {"300 K": [0.39, 0.4, 0.4, null], "600 K": [0.4, 0.4, 0.4, null], "900 K": [0.4, 0.4, 0.41, null]}, "highest_power_factor_over_relaxation_time_1e10_W_per_m_K2_s": {"300 K": 2.6, "600 K": 7.3, "900 K": 13}, "doping_at_that_power_factor_per_cm3": {"300 K": 2e+19, "600 K": 6e+19, "900 K": 1e+20}, "seebeck_coefficient_at_that_power_factor_microvolt_per_K": {"300 K": -130, "600 K": -131, "900 K": -135}, "gap_of_these_bands_eV": 5.86}, "ground_state": {"method": "r²SCAN", "program": "dft", "energy_above_hull_meV_per_atom": 45, "magnetic_order": "none"}, "notes_on_the_results": {"notes": ["The bands have a gap of 5.86 eV, against a gap of 5.86 eV without spin–orbit coupling.", "Within 0.3 eV of their bottom, the conduction bands have minima at Γ (one valley).", "A null Seebeck coefficient at one doping is where the Fermi level would lie over 0.5 eV beyond the gap, which wasn't calculated."], "on_the_method": {"known_error": "In our only tests with gaps over 1 eV in r²SCAN, on three oxides and TiCoSb, whose gaps reach 2.2 eV, it fell short of all 14 measured coefficients, typically by a third."}}, "run_times": {"this_property": ["r²SCAN+SOC single point with band energies, 2 runs (15 atoms, 4×4×4 k-mesh): 6 s (bands at 20 k-points) and 10 s (bands at 60 k-points) on 16 vCPUs (AMD EPYC).", "r²SCAN+SOC single point with band energies (15 atoms, 4×4×4 k-mesh, bands at 10 k-points): 10 s on 4 vCPUs (AMD EPYC).", "BoltzTraP2, band interpolation and Boltzmann transport (15 atoms, 12 bands, 66 irreducible k-points): 9 s on 4 vCPUs (AMD EPYC).", "BoltzTraP2, band interpolation and search for valleys (15 atoms, 12 bands, 66 irreducible k-points): 4 s on 4 vCPUs (AMD EPYC).", "Together these used 5.8 vCPU-minutes."]}}